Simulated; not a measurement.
{"material": "amorphous TiO₂ on Si₃Ge", "family": "amorphous insulators on silicon, germanium and other cubic channels", "design": {"channel": "Si3Ge", "host": "Ti", "guest": null, "share": 0.2, "nitrogen": 0}, "what": "one periodic stack of amorphous TiO₂ and Si₃Ge(001), with two interfaces", "formula": "Ti39Ge24O94Si64", "method": "A stack is periodic, with two abrupt interfaces on Si₃Ge(001), and has no native oxide, interlayer, hydrogen or fixed charge. The insulator has just enough extra anions to take the electrons of the faces' cut bonds. The channel is an unstrained, ordered cell of eight atoms, and not a random alloy. The insulator was melted and quenched between the faces by the learned potential PET-MAD, with every mass set to 25 u, under restraints that keep the channel whole, its back bonds free of anions, the anions apart and the film unpolarised. Then r²SCAN relaxed it for up to about eight steps at one k-point, with the channel's inner planes held, and lined up the two sides by the potentials at their atoms. The insulator's edges are medians over 6 cells of the glass alone, which PET-MAD quenched and r²SCAN relaxed. They are from PBE0 with 1/ε∞ of exact exchange, in one snapshot of PET-MAD's zero-point and 300 K vibrations. The channel's edges are HSE06's at r²SCAN's lattice, with the valence edge raised as spin–orbit coupling raises r²SCAN's. The code is our DFT code, but for the channel's lattice and spin–orbit shift and the glass's ε∞, which are VASP's.", "check_against_measurements": {"summary": "This method failed its check, against internal photoemission from one group on 12 channels and photoemission from seven groups on silicon. Between channels, a change in the insulator's conduction edge over the channel's valence edge was 0.68 eV off (root mean square), where 0.5 was allowed and predicting no change gives 0.70. A change of insulator was 0.69 eV off for electrons, against 0.64, and 0.87 for holes, against 0.92. Without silica, both were about twice as far off as predicting no change. Against internal photoemission, the conduction edges of insulators other than silica lay 0.5 eV too low on silicon, on average, and 0.5 eV too high on germanium. Barriers for holes were 0.7 eV too high on average, and Al₂O₃'s and HfO₂'s on silicon 0.9 to 2.3 eV too high. Nine of the alloy channels weren't compared, SiGe among them. The channel's gap, which the barrier for electrons subtracts, is unchecked, as are the density, the permittivity and the bonds.", "properties": {}}, "caveats": ["The potential feels no long-range field, and it sets where the ions near the interface end up, and so the interface's dipole. Melting eight pairs again in r²SCAN moved their mean barriers by up to 0.7 eV, and the standard errors leave that out.", "A stack has a gap if r²SCAN gives it over 0.3 eV at its one k-point. The others are averaged in, and the mean is unsound if they are the majority.", "By our own rule, a cell is partly crystallised if its cations' strongest Bragg peak is over half a perfect crystal's. Glassy ones have 0.15 to 0.4 of it, and some lie between.", "The hybrid's gaps of these glasses can miss those of real films by about 2 eV either way. Silica's is 9.9 eV against a measured 8.9 (Afanas'ev and Stesmans, 2000)."], "against_photoemission": "This very pair wasn't compared. In the check's TiO₂ on Si, the barrier for holes is 1.13 eV above one group's measured value. This design may miss by another amount.", "this_stack": {"electron_barrier_ev": null, "hole_barrier_ev": null, "r2scan_gap_at_one_k_point_ev": 0.153}, "mean_of_all_stacks": {"electron_barrier_ev": null, "hole_barrier_ev": null, "percent_with_a_gap": 40.0}, "partly_crystallised": false, "strongest_bragg_peak_of_the_cations": 0.234, "mean_atom_of_the_channel_faces": {"bonds_to_insulator_anions": 2.062, "bonds_to_insulator_cations": 0.062, "bonds_along_the_face": 0.0, "share_with_under_four_bonds": 0.0}, "largest_force_left_ev_angstrom": 0.05, "quench_ps": 14.1, "structure_from_learned_potential": {"lattice_angstrom": [[10.99, 0.0, 0.0], [0.0, 10.99, 0.0], [0.0, 0.0, 30.724]], "sites_fractional": [["Si", 0.9708, 0.9897, 0.4444], ["Si", 0.2694, 0.2632, 0.4528], ["Si", 0.0069, 0.5277, 0.4505], ["Si", 0.2286, 0.7189, 0.4515], ["Si", 0.5063, 0.031, 0.4463], ["Si", 0.7227, 0.2239, 0.4484], ["Si", 0.4681, 0.4695, 0.4731], ["Si", 0.7857, 0.7696, 0.4496], ["Ge", 0.1138, 0.3684, 0.4103], ["Si", 0.3755, 0.1392, 0.4006], ["Ge", 0.1264, 0.8738, 0.4069], ["Si", 0.3787, 0.6146, 0.4083], ["Ge", 0.6151, 0.3854, 0.4098], ["Si", 0.8635, 0.1251, 0.4006], ["Ge", 0.6185, 0.8687, 0.4096], ["Si", 0.8812, 0.6334, 0.4007], ["Si", 0.9964, 0.2498, 0.3595], ["Ge", 0.2508, 0.0016, 0.3593], ["Si", 0.0051, 0.7546, 0.357], ["Ge", 0.2476, 0.4959, 0.3613], ["Si", 0.5047, 0.2584, 0.3579], ["Ge", 0.7409, 0.9931, 0.358], ["Si", 0.4945, 0.745, 0.3614], ["Ge", 0.7488, 0.5013, 0.3601], ["Si", 0.1236, 0.1264, 0.313], ["Si", 0.3764, 0.3736, 0.313], ["Si", 0.1236, 0.6264, 0.313], ["Si", 0.3764, 0.8736, 0.313], ["Si", 0.6236, 0.1264, 0.313], ["Si", 0.8764, 0.3736, 0.313], ["Si", 0.6236, 0.6264, 0.313], ["Si", 0.8764, 0.8736, 0.313], ["Si", 0.9986, 0.0014, 0.2693], ["Si", 0.2514, 0.2486, 0.2693], ["Si", 0.9986, 0.5014, 0.2693], ["Si", 0.2514, 0.7486, 0.2693], ["Si", 0.4986, 0.0014, 0.2693], ["Si", 0.7514, 0.2486, 0.2693], ["Si", 0.4986, 0.5014, 0.2693], ["Si", 0.7514, 0.7486, 0.2693], ["Ge", 0.1236, 0.3736, 0.2246], ["Si", 0.3764, 0.1264, 0.2246], ["Ge", 0.1236, 0.8736, 0.2246], ["Si", 0.3764, 0.6264, 0.2246], ["Ge", 0.6236, 0.3736, 0.2246], ["Si", 0.8764, 0.1264, 0.2246], ["Ge", 0.6236, 0.8736, 0.2246], ["Si", 0.8764, 0.6264, 0.2246], ["Si", 0.9986, 0.2486, 0.1788], ["Ge", 0.2514, 0.0014, 0.1788], ["Si", 0.9986, 0.7486, 0.1788], ["Ge", 0.2514, 0.5014, 0.1788], ["Si", 0.4986, 0.2486, 0.1788], ["Ge", 0.7514, 0.0014, 0.1788], ["Si", 0.4986, 0.7486, 0.1788], ["Ge", 0.7514, 0.5014, 0.1788], ["Si", 0.1236, 0.1264, 0.1341], ["Si", 0.3764, 0.3736, 0.1341], ["Si", 0.1236, 0.6264, 0.1341], ["Si", 0.3764, 0.8736, 0.1341], ["Si", 0.6236, 0.1264, 0.1341], ["Si", 0.8764, 0.3736, 0.1341], ["Si", 0.6236, 0.6264, 0.1341], ["Si", 0.8764, 0.8736, 0.1341], ["Si", 0.9991, 0.0016, 0.0887], ["Si", 0.2506, 0.2492, 0.091], ["Si", 0.9997, 0.5019, 0.0905], ["Si", 0.2519, 0.7444, 0.0895], ["Si", 0.4984, 0.0023, 0.0952], ["Si", 0.7526, 0.2481, 0.0877], ["Si", 0.5007, 0.497, 0.0881], ["Si", 0.756, 0.7446, 0.0914], ["Ge", 0.111, 0.3595, 0.0472], ["Si", 0.3913, 0.1346, 0.0512], ["Ge", 0.1247, 0.8726, 0.0451], ["Si", 0.3689, 0.6109, 0.0433], ["Ge", 0.6266, 0.3749, 0.0402], ["Si", 0.8776, 0.1218, 0.0413], ["Ge", 0.6111, 0.8627, 0.0552], ["Si", 0.8901, 0.637, 0.0448], ["Si", 0.9696, 0.2741, 0.9955], ["Ge", 0.2776, 0.9971, 0.0084], ["Si", 0.0417, 0.7254, 0.9961], ["Ge", 0.2273, 0.4823, 0.9974], ["Si", 0.5338, 0.2116, 0.9995], ["Ge", 0.7293, 0.9856, 0.0075], ["Si", 0.4701, 0.7678, 0.0081], ["Ge", 0.7747, 0.5053, 0.9989], ["O", 0.0614, 0.4022, 0.8766], ["Ti", 0.6201, 0.6347, 0.6177], ["O", 0.9262, 0.4995, 0.4938], ["O", 0.0963, 0.6527, 0.8673], ["O", 0.6957, 0.282, 0.5814], ["O", 0.1921, 0.4997, 0.7989], ["O", 0.4494, 0.1172, 0.7479], ["O", 0.8114, 0.2935, 0.7271], ["O", 0.5283, 0.5031, 0.6271], ["O", 0.8319, 0.1362, 0.639], ["O", 0.3764, 0.8737, 0.9944], ["O", 0.2541, 0.181, 0.4972], ["Ti", 0.1924, 0.0531, 0.8442], ["O", 0.6282, 0.9672, 0.5989], ["O", 0.3523, 0.0548, 0.818], ["O", 0.0072, 0.8837, 0.8657], ["O", 0.3127, 0.5712, 0.6689], ["Ti", 0.7891, 0.9912, 0.6105], ["O", 0.7534, 0.6016, 0.952], ["Ti", 0.9784, 0.8435, 0.6746], ["Ti", 0.8556, 0.3071, 0.5993], ["O", 0.0112, 0.07, 0.4865], ["O", 0.129, 0.4285, 0.7179], ["Ti", 0.4717, 0.9178, 0.7935], ["O", 0.9624, 0.9976, 0.7106], ["O", 0.2733, 0.1968, 0.8837], ["O", 0.3495, 0.3815, 0.468], ["Ti", 0.5864, 0.1954, 0.7219], ["Ti", 0.9804, 0.36, 0.7331], ["Ti", 0.1264, 0.788, 0.8987], ["O", 0.9925, 0.7627, 0.7296], ["Ti", 0.3403, 0.0718, 0.5324], ["Ti", 0.2306, 0.9368, 0.6095], ["O", 0.4621, 0.8862, 0.7313], ["O", 0.8166, 0.7923, 0.8022], ["Ti", 0.2164, 0.4455, 0.6654], ["O", 0.0997, 0.9182, 0.6445], ["O", 0.0182, 0.2159, 0.7041], ["O", 0.7482, 0.8739, 0.9656], ["O", 0.7815, 0.2982, 0.8395], ["O", 0.962, 0.3659, 0.7946], ["Ti", 0.8656, 0.131, 0.6993], ["O", 0.554, 0.3877, 0.5083], ["O", 0.4426, 0.5827, 0.5066], ["O", 0.2807, 0.7656, 0.4986], ["O", 0.0302, 0.7894, 0.9491], ["O", 0.2756, 0.0811, 0.9595], ["Ti", 0.0949, 0.0868, 0.7467], ["O", 0.8739, 0.8862, 0.4608], ["O", 0.1656, 0.2307, 0.7703], ["Ti", 0.876, 0.6816, 0.7549], ["O", 0.7431, 0.7331, 0.7241], ["O", 0.2307, 0.0352, 0.7143], ["Ti", 0.6166, 0.2547, 0.5309], ["Ti", 0.4001, 0.8296, 0.8895], ["O", 0.4248, 0.9992, 0.4895], ["O", 0.986, 0.6915, 0.6431], ["O", 0.2252, 0.9341, 0.8821], ["O", 0.0408, 0.2298, 0.9524], ["O", 0.3551, 0.3851, 0.7182], ["O", 0.238, 0.5647, 0.5595], ["Ti", 0.6671, 0.7229, 0.8362], ["O", 0.7041, 0.5647, 0.8442], ["Ti", 0.9085, 0.5392, 0.642], ["O", 0.7734, 0.697, 0.4951], ["Ti", 0.383, 0.0159, 0.6996], ["O", 0.7197, 0.4905, 0.7622], ["O", 0.5798, 0.7716, 0.6565], ["O", 0.0928, 0.498, 0.6293], ["O", 0.3849, 0.9416, 0.5716], ["O", 0.4668, 0.2405, 0.9541], ["O", 0.544, 0.7237, 0.9661], ["Ti", 0.8578, 0.6046, 0.5358], ["O", 0.5755, 0.7643, 0.7868], ["O", 0.8765, 0.3681, 0.6553], ["O", 0.9319, 0.1283, 0.7772], ["Ti", 0.1433, 0.2945, 0.9101], ["Ti", 0.5812, 0.7477, 0.7205], ["Ti", 0.7941, 0.4563, 0.812], ["Ti", 0.8627, 0.9021, 0.8459], ["O", 0.5943, 0.3544, 0.6953], ["O", 0.6053, 0.1329, 0.4673], ["O", 0.7625, 0.2543, 0.4987], ["O", 0.4868, 0.7221, 0.582], ["O", 0.8825, 0.4718, 0.5846], ["O", 0.2838, 0.7405, 0.916], ["O", 0.5578, 0.7422, 0.8834], ["Ti", 0.6711, 0.1519, 0.834], ["O", 0.1719, 0.0177, 0.5568], ["O", 0.2239, 0.7711, 0.5925], ["O", 0.0607, 0.1614, 0.8607], ["O", 0.9949, 0.6784, 0.5542], ["O", 0.7675, 0.807, 0.8813], ["O", 0.608, 0.2297, 0.784], ["Ti", 0.0665, 0.5216, 0.8343], ["O", 0.4585, 0.9762, 0.9106], ["O", 0.2765, 0.1134, 0.6216], ["O", 0.7311, 0.6428, 0.5763], ["O", 0.874, 0.3815, 0.983], ["Ti", 0.9327, 0.2072, 0.8264], ["O", 0.3701, 0.3341, 0.806], ["Ti", 0.2511, 0.3734, 0.7651], ["O", 0.8318, 0.882, 0.65], ["Ti", 0.4961, 0.8706, 0.6102], ["O", 0.5335, 0.1881, 0.8625], ["O", 0.6321, 0.1059, 0.9883], ["O", 0.819, 0.0712, 0.8508], ["Ti", 0.7431, 0.4379, 0.7049], ["O", 0.6008, 0.9986, 0.8152], ["O", 0.9204, 0.5797, 0.806], ["Ti", 0.0173, 0.0816, 0.5447], ["Ti", 0.4579, 0.4797, 0.6813], ["O", 0.896, 0.9867, 0.5653], ["O", 0.7438, 0.5621, 0.6587], ["O", 0.4827, 0.1396, 0.6686], ["Ti", 0.4011, 0.2072, 0.62], ["O", 0.7024, 0.0873, 0.7145], ["O", 0.1249, 0.9939, 0.7943], ["O", 0.3864, 0.8255, 0.8306], ["O", 0.5274, 0.594, 0.7162], ["Ti", 0.6854, 0.7457, 0.9347], ["Ti", 0.4428, 0.1941, 0.8075], ["Ti", 0.1195, 0.6415, 0.5909], ["O", 0.37, 0.9084, 0.6513], ["O", 0.225, 0.3991, 0.947], ["Ti", 0.3509, 0.6758, 0.5426], ["O", 0.3368, 0.3499, 0.6367], ["O", 0.9093, 0.5194, 0.7149], ["Ti", 0.391, 0.1246, 0.9193], ["O", 0.9762, 0.226, 0.5704], ["O", 0.4573, 0.1818, 0.5589], ["O", 0.1182, 0.6225, 0.4628], ["O", 0.1229, 0.6053, 0.9892]]}, "structure_after_r2scan": {"lattice_angstrom": [[10.99, 0.0, 0.0], [0.0, 10.99, 0.0], [0.0, 0.0, 30.724]], "sites_fractional": [["Si", 0.972, 0.9819, 0.4422], ["Si", 0.2778, 0.2622, 0.4509], ["Si", 0.0185, 0.5278, 0.4422], ["Si", 0.2374, 0.7163, 0.4455], ["Si", 0.5095, 0.0297, 0.4446], ["Si", 0.7309, 0.2188, 0.4444], ["Si", 0.4814, 0.4669, 0.4635], ["Si", 0.7863, 0.7636, 0.4477], ["Ge", 0.1204, 0.3621, 0.4083], ["Si", 0.3795, 0.137, 0.3993], ["Ge", 0.1311, 0.8738, 0.4062], ["Si", 0.3842, 0.6092, 0.4053], ["Ge", 0.624, 0.3797, 0.4082], ["Si", 0.8688, 0.1185, 0.3986], ["Ge", 0.6179, 0.8638, 0.4098], ["Si", 0.8833, 0.6338, 0.3977], ["Si", 0.9975, 0.2478, 0.3582], ["Ge", 0.2521, 0.0028, 0.3582], ["Si", 0.0073, 0.7572, 0.3558], ["Ge", 0.2485, 0.4946, 0.3594], ["Si", 0.506, 0.2585, 0.357], ["Ge", 0.7395, 0.9901, 0.3575], ["Si", 0.4947, 0.7437, 0.3598], ["Ge", 0.7502, 0.5015, 0.3584], ["Si", 0.1236, 0.1264, 0.313], ["Si", 0.3764, 0.3736, 0.313], ["Si", 0.1236, 0.6264, 0.313], ["Si", 0.3764, 0.8736, 0.313], ["Si", 0.6236, 0.1264, 0.313], ["Si", 0.8764, 0.3736, 0.313], ["Si", 0.6236, 0.6264, 0.313], ["Si", 0.8764, 0.8736, 0.313], ["Si", 0.9986, 0.0014, 0.2693], ["Si", 0.2514, 0.2486, 0.2693], ["Si", 0.9986, 0.5014, 0.2693], ["Si", 0.2514, 0.7486, 0.2693], ["Si", 0.4986, 0.0014, 0.2693], ["Si", 0.7514, 0.2486, 0.2693], ["Si", 0.4986, 0.5014, 0.2693], ["Si", 0.7514, 0.7486, 0.2693], ["Ge", 0.1236, 0.3736, 0.2246], ["Si", 0.3764, 0.1264, 0.2246], ["Ge", 0.1236, 0.8736, 0.2246], ["Si", 0.3764, 0.6264, 0.2246], ["Ge", 0.6236, 0.3736, 0.2246], ["Si", 0.8764, 0.1264, 0.2246], ["Ge", 0.6236, 0.8736, 0.2246], ["Si", 0.8764, 0.6264, 0.2246], ["Si", 0.9986, 0.2486, 0.1788], ["Ge", 0.2514, 0.0014, 0.1788], ["Si", 0.9986, 0.7486, 0.1788], ["Ge", 0.2514, 0.5014, 0.1788], ["Si", 0.4986, 0.2486, 0.1788], ["Ge", 0.7514, 0.0014, 0.1788], ["Si", 0.4986, 0.7486, 0.1788], ["Ge", 0.7514, 0.5014, 0.1788], ["Si", 0.1236, 0.1264, 0.1341], ["Si", 0.3764, 0.3736, 0.1341], ["Si", 0.1236, 0.6264, 0.1341], ["Si", 0.3764, 0.8736, 0.1341], ["Si", 0.6236, 0.1264, 0.1341], ["Si", 0.8764, 0.3736, 0.1341], ["Si", 0.6236, 0.6264, 0.1341], ["Si", 0.8764, 0.8736, 0.1341], ["Si", 0.9971, 0.0027, 0.0885], ["Si", 0.2498, 0.251, 0.091], ["Si", 0.9997, 0.5032, 0.0901], ["Si", 0.2515, 0.7455, 0.089], ["Si", 0.4998, 0.0004, 0.0946], ["Si", 0.7514, 0.2491, 0.0869], ["Si", 0.4999, 0.4976, 0.0877], ["Si", 0.7559, 0.7453, 0.0909], ["Ge", 0.1128, 0.3637, 0.0458], ["Si", 0.3906, 0.1353, 0.0516], ["Ge", 0.1204, 0.8721, 0.0446], ["Si", 0.3734, 0.6167, 0.0419], ["Ge", 0.6228, 0.3744, 0.0388], ["Si", 0.8788, 0.1258, 0.0397], ["Ge", 0.6148, 0.8642, 0.0524], ["Si", 0.8904, 0.6386, 0.0436], ["Si", 0.9696, 0.2811, 0.9944], ["Ge", 0.2726, 0.999, 0.0117], ["Si", 0.0393, 0.7285, 0.994], ["Ge", 0.227, 0.4938, 0.9981], ["Si", 0.5288, 0.2098, 0.9988], ["Ge", 0.7293, 0.9926, 0.0058], ["Si", 0.4699, 0.7761, 0.0051], ["Ge", 0.7734, 0.5048, 0.0004], ["O", 0.0749, 0.4155, 0.8736], ["Ti", 0.6231, 0.6375, 0.6176], ["O", 0.9348, 0.4952, 0.4847], ["O", 0.1157, 0.6658, 0.8621], ["O", 0.7032, 0.2657, 0.5775], ["O", 0.1886, 0.5079, 0.7906], ["O", 0.4446, 0.1311, 0.7409], ["O", 0.8236, 0.2891, 0.7169], ["O", 0.5308, 0.507, 0.6246], ["O", 0.8398, 0.1364, 0.6358], ["O", 0.3724, 0.8806, 0.9947], ["O", 0.2579, 0.182, 0.496], ["Ti", 0.1903, 0.0642, 0.8422], ["O", 0.6314, 0.9691, 0.5963], ["O", 0.3508, 0.0523, 0.8134], ["O", 0.009, 0.88, 0.859], ["O", 0.3132, 0.5662, 0.6618], ["Ti", 0.7931, 0.9926, 0.608], ["O", 0.7392, 0.6055, 0.9545], ["Ti", 0.9822, 0.8297, 0.6697], ["Ti", 0.8607, 0.2974, 0.594], ["O", 0.0127, 0.0651, 0.4838], ["O", 0.1253, 0.4272, 0.7088], ["Ti", 0.4685, 0.905, 0.7969], ["O", 0.9728, 0.9888, 0.707], ["O", 0.2669, 0.2013, 0.8836], ["O", 0.3586, 0.3807, 0.4643], ["Ti", 0.5867, 0.199, 0.7157], ["Ti", 0.9945, 0.3395, 0.7316], ["Ti", 0.1286, 0.7995, 0.8975], ["O", 0.9939, 0.7551, 0.7257], ["Ti", 0.3406, 0.072, 0.5315], ["Ti", 0.2362, 0.9213, 0.6041], ["O", 0.4594, 0.8862, 0.732], ["O", 0.8138, 0.7881, 0.7996], ["Ti", 0.2159, 0.4418, 0.657], ["O", 0.1057, 0.9031, 0.6394], ["O", 0.0223, 0.2078, 0.6938], ["O", 0.7464, 0.8811, 0.9626], ["O", 0.7801, 0.2904, 0.8367], ["O", 0.9552, 0.362, 0.7931], ["Ti", 0.8684, 0.1208, 0.6966], ["O", 0.5623, 0.3825, 0.5034], ["O", 0.4703, 0.5854, 0.4978], ["O", 0.2968, 0.7621, 0.4921], ["O", 0.0272, 0.7934, 0.9463], ["O", 0.2586, 0.0755, 0.9605], ["Ti", 0.0951, 0.0817, 0.739], ["O", 0.8756, 0.879, 0.4596], ["O", 0.1434, 0.2477, 0.7609], ["Ti", 0.8816, 0.6714, 0.7525], ["O", 0.7396, 0.7182, 0.7245], ["O", 0.2345, 0.0378, 0.7079], ["Ti", 0.6237, 0.2503, 0.5253], ["Ti", 0.4225, 0.8194, 0.8986], ["O", 0.427, 0.0027, 0.4879], ["O", 0.9758, 0.6828, 0.64], ["O", 0.2092, 0.9536, 0.882], ["O", 0.0409, 0.2439, 0.9497], ["O", 0.3555, 0.3842, 0.7136], ["O", 0.2642, 0.5586, 0.5463], ["Ti", 0.6741, 0.7145, 0.8341], ["O", 0.7103, 0.5589, 0.8424], ["Ti", 0.8789, 0.5537, 0.6224], ["O", 0.7709, 0.6872, 0.4931], ["Ti", 0.389, 0.0119, 0.6976], ["O", 0.7138, 0.4692, 0.762], ["O", 0.5793, 0.7693, 0.6552], ["O", 0.1052, 0.4946, 0.616], ["O", 0.3921, 0.9254, 0.5657], ["O", 0.4551, 0.2332, 0.9536], ["O", 0.5257, 0.7508, 0.9566], ["Ti", 0.869, 0.588, 0.5275], ["O", 0.5707, 0.7558, 0.7863], ["O", 0.8723, 0.3895, 0.6452], ["O", 0.9284, 0.1378, 0.7656], ["Ti", 0.1494, 0.311, 0.9108], ["Ti", 0.5791, 0.7445, 0.7212], ["Ti", 0.7977, 0.4484, 0.8098], ["Ti", 0.8622, 0.896, 0.8428], ["O", 0.5983, 0.3576, 0.692], ["O", 0.6118, 0.1305, 0.464], ["O", 0.772, 0.2515, 0.4943], ["O", 0.5117, 0.7205, 0.5764], ["O", 0.8791, 0.4513, 0.5686], ["O", 0.2815, 0.756, 0.9182], ["O", 0.5698, 0.7327, 0.8814], ["Ti", 0.6689, 0.1505, 0.8297], ["O", 0.1718, 0.9968, 0.5515], ["O", 0.2378, 0.7576, 0.588], ["O", 0.0555, 0.1698, 0.8542], ["O", 0.0053, 0.6597, 0.548], ["O", 0.7735, 0.8006, 0.8799], ["O", 0.6118, 0.2214, 0.7786], ["Ti", 0.0754, 0.5342, 0.832], ["O", 0.4559, 0.9781, 0.9102], ["O", 0.2893, 0.1083, 0.6047], ["O", 0.766, 0.6371, 0.5834], ["O", 0.8729, 0.3864, 0.9801], ["Ti", 0.9291, 0.2019, 0.8195], ["O", 0.356, 0.3225, 0.801], ["Ti", 0.2481, 0.3796, 0.7594], ["O", 0.8351, 0.8834, 0.6475], ["Ti", 0.5021, 0.8705, 0.6061], ["O", 0.5316, 0.1905, 0.8563], ["O", 0.6299, 0.1089, 0.9851], ["O", 0.8204, 0.0645, 0.8414], ["Ti", 0.7615, 0.439, 0.7025], ["O", 0.5957, 0.9946, 0.8128], ["O", 0.9253, 0.5798, 0.8055], ["Ti", 0.0203, 0.0706, 0.5419], ["Ti", 0.4595, 0.479, 0.6794], ["O", 0.896, 0.9782, 0.5623], ["O", 0.741, 0.5667, 0.659], ["O", 0.4839, 0.134, 0.6628], ["Ti", 0.4106, 0.2046, 0.6134], ["O", 0.7013, 0.0869, 0.708], ["O", 0.1248, 0.0078, 0.7899], ["O", 0.3918, 0.8258, 0.8392], ["O", 0.5154, 0.5956, 0.716], ["Ti", 0.6883, 0.7502, 0.9334], ["Ti", 0.4421, 0.1892, 0.8021], ["Ti", 0.1435, 0.6221, 0.5786], ["O", 0.3738, 0.9113, 0.6469], ["O", 0.2335, 0.4099, 0.9468], ["Ti", 0.3783, 0.6746, 0.5336], ["O", 0.3376, 0.343, 0.6309], ["O", 0.9073, 0.5117, 0.7213], ["Ti", 0.3719, 0.1184, 0.9218], ["O", 0.9872, 0.2157, 0.5674], ["O", 0.468, 0.1788, 0.5537], ["O", 0.1266, 0.6212, 0.458], ["O", 0.1209, 0.6097, 0.984]]}, "definitions": "The barrier for holes is the channel's valence edge less the insulator's, and that for electrons is the insulator's conduction edge less the channel's. By our own rule, the glass's valence edge passes over one filled level for every 20 anions, which in oxides usually puts it 0.2 to 0.7 eV under the highest, and with nitrogen can put it further. Its conduction edge passes over up to as many empty levels that are spread over fewer than ten atoms.", "notes_on_the_results": {"why_null": "Most of this design's stacks have no gap, so charge can cross their interfaces and pin the line-up. The mean barriers are left null, as are those of each stack with no gap."}, "run_times": ["r²SCAN and HSE06 on the channel's crystal in our DFT code (8 atoms): 120 s on 16 vCPUs (Intel Xeon).", "melt, quench and vibrations of the glass with PET-MAD, 6 runs (105 atoms): 1,273 to 3,228 s each on 4 vCPUs (AMD EPYC, Intel Xeon).", "r²SCAN relaxation of the glass in our DFT code, 6 runs (105 atoms): 143 to 1,404 s each on 16 vCPUs (AMD EPYC, Intel Xeon).", "levels of the glass in our DFT code, once with HSE06 and twice with dielectric-dependent PBE0, 6 runs (105 atoms): 282 to 732 s each on 16 vCPUs (AMD EPYC).", "melt and quench of the insulator on the channel with PET-MAD, 10 runs (221 atoms): 599 to 1,635 s each on 16 vCPUs (AMD EPYC, Intel Xeon).", "r²SCAN relaxation of the stack in our DFT code, 10 runs (221 atoms): 167 to 1,242 s each on 16 vCPUs (AMD EPYC, Intel Xeon)."]}